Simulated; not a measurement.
{"formula": "Ni6PtSb", "space_group": "Fm-3m", "property": "Bader charges", "method": {"name": "r²SCAN, with Bader's analysis of the density", "program": "our DFT code", "known_error": "In our tests on over 100 crystals, our DFT code's and VASP's mean charges of an element differed by 0.01 e in the median, and by about 0.3 e at most, in perchlorates, where our DFT code's match a calculation with all the electrons."}, "notes": ["A Bader charge is not an oxidation state: in a salt it's usually smaller, and in an alloy it also counts how the atoms share the space.", "Our own script averages the atoms' charges, and gives any maximum of the density on a bond between two like atoms of a non-metal or metalloid to those atoms.", "Electrons between the atoms, as in an electride, count as an atom's unless the density has a maximum there.", "The values leave out spin–orbit coupling.", "The remaining notes are on the crystal's structure and ground state.", "r²SCAN can give a metal moments that are too large, or that the real one lacks, and can choose the wrong order."], "structure": {"cell": {"a": 7.323}, "sites": [["Ni", "24d", 0, 0.25, 0.25], ["Pt", "4a", 0, 0, 0], ["Sb", "4b", 0.5, 0.5, 0.5]], "relaxed_in": "r²SCAN", "starting_structure": "a calculated one, made by putting other elements into a structure from the Materials Project or the Crystallography Open Database and relaxing it with the learned potential PET-OMat"}, "values": {"mean_charges_e": {"Ni": 0.06, "Pt": -0.68, "Sb": 0.3}, "mean_basin_volumes_Å3": {"Ni": 10.9, "Pt": 17.0, "Sb": 16.0}}, "ground_state": {"method": "r²SCAN", "program": "our DFT code", "energy_above_hull_meV_per_atom": 44, "magnetic_order": "ferromagnetic"}, "run_times": {"this_property": ["Our DFT code, r²SCAN single point with Bader charges (8 atoms, 1,024 k-points, spin-polarised): 43 s on 4 vCPUs (AMD EPYC)."]}}